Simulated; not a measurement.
{"formula": "Li2IrCuH6", "space_group": "P-3m1", "property": "spin–orbit splittings at the band edges", "method": {"name": "r²SCAN with spin–orbit coupling", "program": "dft", "known_error": "In our tests on 11 semiconductors with no atom heavier than tellurium, r²SCAN's split-off energies were typically 5% under the measured ones (in Carrier and Wei, arXiv:cond-mat/0403409), while its gaps are usually too narrow, and its spin splittings have had only one test against measurement (Sakano et al., arXiv:1205.3005)."}, "notes": ["The bands, and so the gap, were made self-consistent with spin–orbit coupling, with no atom moved.", "The crystal has an inversion, which with time reversal keeps every level twofold, so no band's spins are split.", "The remaining notes are on the crystal's structure and ground state.", "The gap in r²SCAN is typically 20 to 30% too narrow, by our tests.", "With spin–orbit coupling a gap in r²SCAN is usually too narrow, so it needn't be nearer the real one than the gap without."], "structure": {"cell": {"a": 4.747, "c": 4.967}, "sites": [["Li", "2d", "1/3", "2/3", 0.1105], ["Ir", "1a", 0, 0, 0], ["Cu", "1b", 0, 0, 0.5], ["H", "6i", 0.1608, 0.8392, 0.7934]], "relaxed_in": "r²SCAN", "starting_structure": "a calculated one from the Alexandria database"}, "values": {"r²SCAN_gap_without_the_coupling_eV": 1.28, "r²SCAN_gap_with_the_coupling_eV": 1.17, "valence_top_at": "A", "conduction_bottom_at": "L", "valence_spin_splitting_meV": 0, "valence_spin_splitting_coefficient_α_eV_Å": 0, "conduction_spin_splitting_meV": 0, "conduction_spin_splitting_coefficient_α_eV_Å": 0}, "ground_state": {"method": "r²SCAN", "program": "dft", "energy_above_hull_meV_per_atom": 39, "magnetic_order": "none"}, "notes_on_the_results": {"notes": ["Without the coupling, neither edge is a threefold level that lies clear of the other bands, so no split-off energy is given."]}, "run_times": {"this_property": ["r²SCAN+SOC single point with band energies (10 atoms, 5×5×5 k-mesh, with a search for the band edges over many further k-points): 6 s on 16 vCPUs (Intel Xeon)."]}}